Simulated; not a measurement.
{"formula": "CaMgPtIn", "space_group": "Amm2", "property": "relaxed structure and formation energy", "method": {"name": "r²SCAN", "program": "our DFT code", "known_error": "On alloys and other crystals with few anions or none in our tests, it missed measured formation enthalpies by 0.05 eV per atom and volumes by 1.5% on average. Its competing phases and elements may have used any of our builds. Put on one zero, their energies agreed within 0.13 meV per atom in nine of ten, but about one magnetic run in fifty ended in another state."}, "notes": ["A learned potential took the relaxation's first steps, and DFT finished it. No distortion of lower symmetry was looked for, except any that an order of spins or orbitals brings, so the crystal may be unstable against one.", "The values with spin–orbit coupling rest on a further run, with no atom moved. All the others leave it out. In our tests on six compounds, our DFT code and VASP differed by 0.01 eV per atom on average in the coupling's effect on the formation energy.", "The hull is built from a list of measured and predicted phases of these elements, in the same method. Most of those were relaxed by a learned potential and then loosely by DFT, which in a few left the potential's cell as it was.", "In our tests the cohesive energies of 22 transition metals missed by 0.4 eV per atom on average, and a compound carries its elements' errors in proportion.", "The states at the Fermi level are averaged over about 0.1 eV.", "A label such as Ca1 counts that element's sites, in the structure's order."], "values": {"formation_energy_eV_per_atom": -0.782, "energy_above_hull_meV_per_atom": 13, "cohesive_energy_eV_per_atom": 3.75, "band_gap_eV": 0.0, "states_at_fermi_level_per_eV_per_atom": 0.36, "unenhanced_sommerfeld_coefficient_mJ_per_K2_per_mol_of_atoms": 0.85, "density_g_per_cm3": 6.92, "volume_Å3_per_atom": 22.46, "magnetic_order": "none", "formation_energy_with_spin_orbit_eV_per_atom": -0.766, "band_gap_with_spin_orbit_eV": 0.0, "states_at_fermi_level_with_spin_orbit_per_eV_per_atom": 0.36, "dimensions_of_bonding": 3, "is_polar": true, "nearest_neighbours_Å": {"Mg–Pt": 2.74, "Pt–In": 2.8, "Ca–Pt": 2.93}, "neighbours": {"Ca1": "3 Pt (1 at 2.93 and 2 at 3.09 Å), 6 Mg (2 at 3.34 and 4 at 3.47 Å) and 4 In at 3.35 Å", "Ca2": "3 Pt (1 at 2.97 and 2 at 3.06 Å), 4 Mg at 3.42 Å and 6 In (2 at 3.43 and 4 at 3.45 Å)", "Mg": "3 Pt (2 at 2.74 and 1 at 2.80 Å), 3 In (2 at 3.06 and 1 at 3.25 Å), 1 Mg at 3.19 Å and 5 Ca (1 at 3.34, 2 at 3.42 and 2 at 3.47 Å)", "Pt1": "4 Mg at 2.74 Å, 2 In at 2.80 Å and 3 Ca (1 at 2.93 and 2 at 3.09 Å)", "Pt2": "4 In at 2.80 Å, 2 Mg at 2.80 Å and 3 Ca (1 at 2.97 and 2 at 3.06 Å)", "In": "3 Pt at 2.80 Å, 3 Mg (2 at 3.06 and 1 at 3.25 Å), 1 In at 3.31 Å and 5 Ca (2 at 3.35, 1 at 3.43 and 2 at 3.45 Å)"}, "lowest_mixture_of_other_formulas": [{"formula": "CaIn2", "space_group": "P6_3/mmc", "share_of_atoms": 0.25, "formation_energy_eV_per_atom": -0.594, "structure_is_from": "the Materials Project"}, {"formula": "Mg2Pt", "space_group": "I4/mcm", "share_of_atoms": 0.25, "formation_energy_eV_per_atom": -0.739, "structure_is_from": "the Materials Project"}, {"formula": "CaPtIn", "space_group": "Pnma", "share_of_atoms": 0.25, "formation_energy_eV_per_atom": -0.944, "structure_is_from": "the Materials Project"}, {"formula": "CaMgPt", "space_group": "Pnma", "share_of_atoms": 0.25, "formation_energy_eV_per_atom": -0.872, "structure_is_by_analogy": true}], "energy_above_that_mixture_meV_per_atom": 5}, "structure": {"cell": {"a": 8.21, "b": 4.223, "c": 10.366}, "sites": [["Ca", "2a", 0, 0, 0], ["Ca", "2b", 0.5, 0, 0.124], ["Mg", "4c", 0.1945, 0, 0.7166], ["Pt", "2a", 0, 0, 0.283], ["Pt", "2b", 0.5, 0, 0.8371], ["In", "4c", 0.2985, 0, 0.4143]], "relaxed_in": "r²SCAN", "before_relaxation": {"source": "a calculated one from the Open Quantum Materials Database", "space_group": "Amm2", "cell": {"a": 8.173, "b": 4.268, "c": 10.402}, "sites": [["Ca", "2a", 0, 0, 0], ["Ca", "2b", 0.5, 0, 0.1264], ["Mg", "4c", 0.195, 0, 0.7157], ["Pt", "2a", 0, 0, 0.2832], ["Pt", "2b", 0.5, 0, 0.8373], ["In", "4c", 0.2984, 0, 0.418]]}}, "notes_on_the_results": {"notes": ["The formation energy is relative to fcc Ca, hcp Mg, fcc Pt and tetragonal In.", "The crystal lies 13 meV per atom above another structure of this formula, one from OQMD in space group Cmc2_1. That structure has a formation energy of −0.795 eV per atom and 22.3 Å³ per atom, and is listed with 8 atoms in its primitive cell. On its own mesh of k-points, that structure's gap is zero in r²SCAN.", "No moments survive from a start with parallel spins."]}, "run_times": {"relaxation_and_ground_state": ["The learned potential PET-MAD, first guess at the structure, which DFT may not use (8 atoms): 9 s on 4 vCPUs (AMD EPYC).", "Our DFT code, r²SCAN single point, 4 runs (8 atoms): from 14 s (72 k-points, spin-polarised) to 26 s (240 k-points, spin-polarised, light settings) on 4 vCPUs (AMD EPYC), summing to 80 s.", "Our DFT code, r²SCAN relaxation (8 atoms, 240 k-points, 5 steps): 13 s on 16 vCPUs (AMD EPYC).", "Our DFT code, r²SCAN single point with band energies (8 atoms, 240 k-points, bands at 204 k-points): 27 s on 16 vCPUs (AMD EPYC).", "Our DFT code, r²SCAN single point with density of states (8 atoms, 108 k-points, 864-point k-mesh for the density of states): 35 s on 4 vCPUs (AMD EPYC).", "Our DFT code, r²SCAN+SOC single point with density of states (8 atoms, 108 k-points, 864-point k-mesh for the density of states): 35 s on 16 vCPUs (AMD EPYC).", "Together these used 28 vCPU-minutes."]}}